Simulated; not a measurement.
{"formula": "GaTe", "space_group": "C2/m", "property": "relaxed structure and ground state", "method": {"name": "SCAN", "program": "VASP 6.6.1", "in_general": "The crystal is relaxed with density functional theory in VASP, a plane-wave PAW code, using SCAN, a meta-GGA functional, with spin. DFT starts from a learned potential's guess (PET-MAD or PET-OMat) where that lies near the starting structure, and from the starting structure too where the guess goes far. A few collinear magnetic orders are tried wherever a moment survives, and the relaxation keeps the starting symmetry unless such an order lowers it. All this is at 0 K, for perfectly ordered crystals, without zero-point energy, spin–orbit coupling, a Hubbard U or long-range dispersion forces. VASP gives the energies, forces and stresses, and our own optimiser moves the atoms and the cell, with the stress corrected for the finite cutoff.", "caveats": ["Spin–orbit coupling, which is left out, may narrow this gap. In our tests on 257 tellurides, pooled over methods from PBE and r²SCAN to hybrids and G₀W₀, it took 0.2 eV off the gap in the median, and up to 0.6."]}, "values": {"volume_Å3_per_atom": 31.54, "density_g_per_cm3": 5.19, "formation_energy_eV_per_atom": -0.357, "band_gap_eV": 1.32, "least_direct_gap_eV": 1.32, "magnetic_order": "none"}, "structure": {"cell": {"a": 18.039, "b": 4.089, "c": 10.708, "beta": 106.56}, "sites": [["Ga", "4i", 0.0622, 0, 0.0829], ["Ga", "4i", 0.2629, 0, 0.6972], ["Ga", "4i", 0.3619, 0, 0.5849], ["Te", "4i", 0.0426, 0, 0.3233], ["Te", "4i", 0.3354, 0, 0.3283], ["Te", "4i", 0.3477, 0, 0.9453]], "relaxed_in": "SCAN", "starting_structure": "a measured one from the Crystallography Open Database", "before_relaxation": {"space_group": "C2/m", "cell": {"a": 17.404, "b": 4.077, "c": 10.458, "beta": 104.44}, "sites": [["Ga", "4i", 0.0632, 0, 0.0827], ["Ga", "4i", 0.2589, 0, 0.6994], ["Ga", "4i", 0.3626, 0, 0.5809], ["Te", "4i", 0.0403, 0, 0.3274], ["Te", "4i", 0.3417, 0, 0.3223], ["Te", "4i", 0.3434, 0, 0.9487]]}}, "measured": ["Measured at an unlisted temperature: a = 17.404 Å, b = 4.077 Å, c = 10.458 Å and β = 104.44° (Julien-Pouzol et al., Acta Crystallographica B 35, 2848, 1979; COD 2107252). The relaxed volume is 5.3% larger. In the measured cell, the relaxed fractional coordinates put every atom within 0.14 Å of its measured place."], "notes_on_the_results": {"notes": ["Relaxed GaTe: space group C2/m, 12 atoms in the primitive cell, 31.54 Å³ per atom, 5.19 g/cm³", "Neighbours: Ga1 has 1 Ga at 2.43 Å and 3 Te (2 at 2.68 and 1 at 2.70 Å) [GaTe₃, with angles of 99 and 111°]. Ga2 has 1 Ga at 2.42 Å and 3 Te (1 at 2.66 and 2 at 2.67 Å) [GaTe₃, with angles of 100 and 106°]. Ga3 has 1 Ga at 2.42 Å and 3 Te (1 at 2.65 and 2 at 2.67 Å) [GaTe₃, with angles of 100 and 107°]. Te1 has 3 Ga (2 at 2.67 and 1 at 2.70 Å). Te2 has 3 Ga (1 at 2.65 and 2 at 2.67 Å). Te3 has 3 Ga (1 at 2.66 and 2 at 2.68 Å).", "The strongest bonds, judged by their lengths, form layers, and the shortest contact between those is Te–Te at 4.17 Å.", "DFT ends in this structure both from the starting structure and from a learned potential's guess.", "Formation energy: −0.357 eV per atom, from α-Ga (space group Cmce) and trigonal Te (space group P3_121).", "Magnetism: no moments survive from a start with parallel spins.", "Band gap (SCAN): 1.32 eV, direct, at the zone-boundary point k = (1, 0, −0.5). The conduction bands are as low at a point near k = (1, 0, −0.33), to within 0.01 eV. Spin–orbit coupling, which is left out, may narrow this gap. In our tests on 257 tellurides, pooled over methods from PBE and r²SCAN to hybrids and G₀W₀, it took 0.2 eV off the gap in the median, and up to 0.6. Here k is in the reciprocal axes of the conventional cell."]}, "run_times": {"this_calculation": ["VASP, SCAN single point, 2 runs (12 atoms, 15 k-points, spin-polarised, light settings): 18 min to 2.0 h each on 4 vCPUs (AMD EPYC).", "The learned potential PET-OMat, finite-difference Hessian to precondition DFT's relaxation, 3 runs (12 atoms): 11 to 13 s each on 4 vCPUs (AMD EPYC), summing to 35 s.", "VASP, SCAN relaxation, 3 runs (12 atoms): from 26 min (15 k-points, 11 steps) to 49 min (60 k-points, 12 steps) on 16 vCPUs, summing to 2.0 h.", "VASP, SCAN single point with band energies (12 atoms, 36 k-points, bands at 91 k-points): 54 min on 16 vCPUs (Intel Xeon).", "Together these used 55 vCPU-hours."]}}